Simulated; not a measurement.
{"formula": "C15H17BrO3S", "space_group": "P-1", "property": "refractive index and optical absorption", "method": {"name": "r²SCAN+rVV10 by independent particles, moved to HSE06's gap, without excitons, local fields, phonons or spin–orbit coupling", "program": "dft", "known_error": "In our tests on three crystals of molecules or rare-gas atoms the refractive index was 6 to 9% too high, partly because their relaxed cells are denser than the measured ones."}, "notes": ["Local fields, which are strong in a molecule or a molecular ion, would lower the index most along its bonds, and can halve the birefringence, though they hardly changed a carbonate's.", "The onsets rest on HSE06's gap, which is too narrow in such crystals, and leave out excitons, which lower a real edge and so take back much of that error, or reverse it. In our two tests, that gap lay 0.3 and 0.4 eV above the measured edge of absorption.", "Coordinates of k are in the reciprocal axes of the conventional cell.", "The remaining notes are on the crystal's structure and ground state.", "In a crystal of molecules, the gap in r²SCAN+rVV10 was typically 35 to 45% narrower than by G₀W₀ in our tests."], "values": {"refractive_index_at_long_wavelengths": 1.75, "electronic_permittivity": 3.07, "refractive_index_at_589_nm": 1.79, "refractive_index_at_589_nm_by_polarisation": {"at 32° from b": 1.6, "at 48° from a": 1.81, "at 32° from c": 1.95}, "birefringence_at_long_wavelengths": 0.302, "birefringence_at_589_nm": 0.346, "abbe_number": 26, "onset_of_direct_absorption_at_1_per_μm_eV": 4.58, "onset_above_band_gap_eV": 0.29, "onset_of_direct_absorption_at_10_per_μm_eV": 4.65, "direct_absorption_at_589_nm_per_μm": 0, "efficiency_of_an_ideal_solar_cell_0.5_μm_thick_by_direct_absorption_percent": 0.0}, "structure": {"cell": {"a": 6.221, "b": 8.067, "c": 14.271, "alpha": 98.03, "beta": 97.26, "gamma": 95.71}, "sites": [["C", "2i", 0.0092, 0.2018, 0.4073], ["C", "2i", 0.052, 0.7351, 0.0972], ["C", "2i", 0.0485, 0.0194, 0.3764], ["C", "2i", 0.0741, 0.7136, 0.1964], ["C", "2i", 0.0941, 0.803, 0.9442], ["C", "2i", 0.1099, 0.2839, 0.0951], ["C", "2i", 0.1109, 0.3831, 0.791], ["C", "2i", 0.1512, 0.3527, 0.943], ["C", "2i", 0.1805, 0.8151, 0.0395], ["C", "2i", 0.1873, 0.45, 0.7088], ["C", "2i", 0.2162, 0.3094, 0.4594], ["C", "2i", 0.2377, 0.3649, 0.0379], ["C", "2i", 0.2347, 0.0155, 0.3165], ["C", "2i", 0.3999, 0.3034, 0.3983], ["C", "2i", 0.4437, 0.122, 0.3685], ["H", "2i", 0.0494, 0.7454, 0.6565], ["H", "2i", 0.0564, 0.4318, 0.6488], ["H", "2i", 0.1005, 0.0539, 0.6639], ["H", "2i", 0.0944, 0.9603, 0.4393], ["H", "2i", 0.1203, 0.7947, 0.5475], ["H", "2i", 0.1681, 0.2904, 0.1704], ["H", "2i", 0.186, 0.0581, 0.2479], ["H", "2i", 0.1835, 0.4398, 0.4784], ["H", "2i", 0.2453, 0.5841, 0.7295], ["H", "2i", 0.2688, 0.2633, 0.5263], ["H", "2i", 0.3251, 0.3868, 0.6879], ["H", "2i", 0.3399, 0.8823, 0.0674], ["H", "2i", 0.3561, 0.3618, 0.3346], ["H", "2i", 0.3952, 0.4346, 0.0672], ["H", "2i", 0.4289, 0.8825, 0.6775], ["H", "2i", 0.4507, 0.623, 0.5627], ["H", "2i", 0.5017, 0.0687, 0.4323], ["O", "2i", 0.2477, 0.4247, 0.875], ["O", "2i", 0.3011, 0.7165, 0.364], ["O", "2i", 0.4841, 0.815, 0.233], ["S", "2i", 0.2935, 0.804, 0.2818], ["Br", "2i", 0.2625, 0.913, 0.8631]], "relaxed_in": "r²SCAN+rVV10", "starting_structure": "a measured one from the Crystallography Open Database"}, "ground_state": {"method": "r²SCAN+rVV10", "program": "dft", "energy_above_hull_meV_per_atom": 179, "magnetic_order": "none"}, "notes_on_the_results": {"notes": ["Every transition is moved up by 0.75 eV, which makes the least direct gap 4.29 eV, as in HSE06. That is also its band gap.", "The transition across r²SCAN+rVV10's least direct gap, at the zone-boundary point k = (0.5, 0, −0.5), is forbidden or nearly so: its Kane energy 2|p|²/m is under 0.01 eV. The first transition at that point whose mean Kane energy is 1 eV or more lies 0.39 eV higher.", "Some polarisation reaches 1 per μm at 4.39 eV, and at 5.60 eV all of them do, a spread of 1.21 eV. The first polarisation lies at 45° from a and the last at 37° from b, 87° apart.", "Up to 11 eV, the mean ε₂, smoothed by 0.1 eV, has peaks of 3.6 at 4.8 eV, 2.9 at 5.9 eV, 1.5 at 7.4 eV and 3.6 at 9.5 eV."]}, "run_times": {"this_property": ["HSE06 single point with band energies (74 atoms, 12 k-points, bands at 6 k-points): 47 s on 32 vCPUs (Intel Xeon).", "r²SCAN+rVV10 single point with independent-particle optics (74 atoms, 24 k-points, 12-point k-mesh for the optics, 281 bands, k·p interpolation between the k-points): 35 s on 16 vCPUs (AMD EPYC).", "r²SCAN+rVV10 single point with independent-particle optics (74 atoms, 24 k-points, 1 k-point for the optics, 110 empty bands): 26 s on 16 vCPUs (AMD EPYC).", "Together these used 41 vCPU-minutes."]}}